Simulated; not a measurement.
{"step": "SiHCl3* → SiCl3* + H*", "covered_by": "Br*, 8 in the cell, or 6.5 a nm²", "face": "tetragonal MoSi₂(112)", "about": "Part of a network of reactions for the thermal atomic layer deposition of MoSi2 on itself. The slab was cut from the crystal at rev-vdW-DF2's lattice (a = 3.215, c = 7.867 Å), and is 8.3 Å thick, with its lowest 57% of atoms held and Si outermost. In rev-vdW-DF2 it had the lowest surface energy of 19 endings of 9 low-index faces that aren't polar, each in its smallest cell, at chemical potentials midway between those of the film's equilibria with its two neighbouring solids. In rev-vdW-DF2's tests of this slab with Cl, CO and an adatom, a finer k-mesh than the energies' moved an energy of adsorption by up to 0.02 eV (1.8%), a wider cell (where the site was the same) by 0.03 eV (2.3%), and more held layers by 0.09 eV (7.4%), where the percentages are of those energies' mean size. Its outer atoms shift off their symmetric places, in patterns that lie within 0.02 eV a cell of one another. The film is taken to be this form of the crystal, though it may grow in another, or be amorphous.", "method": "Plane-wave PAW DFT in our DFT code. rev-vdW-DF2 made the structures and vibrations, from starts that learned potentials proposed, and r²SCAN+rVV10, optB88-vdW and RPBE are single points on those structures. optB88-vdW is close kin to rev-vdW-DF2, so their agreement shows little. RPBE has no dispersion, so it binds large fragments too weakly, to the slab and to each other. A star marks what is adsorbed. Energies are electronic, with no zero-point energy unless they say so. PET-MAD ran with D3 dispersion. The slab is Mo24Si60, with its lowest 48 atoms held, in a cell of 1.24 nm² by 27.5 Å, with a dipole correction. Its k-mesh is 2×2 shifted for structures and 3×3 for energies, which are extrapolated from a Gaussian smearing of 0.2 eV. Each energy had a search for lower electronic states. rev-vdW-DF2's also tested for a magnet, and the other methods have spin only where it found one. In a bond or a structure the slab's atoms are marked (s) and the layer's (l), and z is from the slab's highest atom under the layer alone. Atoms count as bonded within 1.22 times the sum of their covalent radii plus 0.1 Å, and hollows of different stacking aren't told apart. Wavenumbers are with the slab held still, so by the reduced mass the stretch of a bond to one of its atoms is too low, by up to about half where that atom is much the lighter. The layer is held still too, so the stretch of a heavy atom's bond to one of its light atoms can be several times too low. The layer's copies are spectators, and whatever the equation names is added to them. Every structure has that same count, which stay whole on the slab but are arranged anew, and its energy is taken against the layer alone, as its own search arranged it, which needn't be the lowest way. What is added can squeeze the spectators into the rest of a small cell, which can cost more than on a wide face at this coverage. Only a metal atom that is added, bare or in a complex, may bond to spectators, and not if one of its ligands is their like. Any other bond to one counts as another species, and so as another step. Whether such a layer would form, or last at a process's temperature, isn't tested here. Each reactant and product is at its lowest found, in a cell of its own with the whole layer. But SiHCl3* was sought by landing the free molecule, so a lower form may lie behind a barrier. A path may pass through such a form, and the values still count from the given one.", "the_layer_alone_in_rev-vdW-DF2": {"copies_by_their_bonds": {"Br to 1 Si": 6, "Br to 1 Mo and 1 Si": 2}, "it_rebuilds_the_face": "It moves atoms of the slab by up to about 0.9 Å."}, "search": "The learned potential PET-MAD began 18 scans and 40 guesses with the bonds half made, tried tops in 112 further arrangements of the spectators, and refined the lowest. DFT tried 2 of its lowest paths, and a lower one may exist. Moves between sites, of the spectators too, are taken to be faster than the step.", "known_errors": ["Against 15 barriers of small molecules on Ru, Rh, Ir and NiAl, derived from measurements (three are those of functionals that match molecular beams, one of them RPBE), the mean absolute error was 0.41 eV (46% of the mean size) in rev-vdW-DF2, 0.50 (55%) in r²SCAN+rVV10, 0.35 (39%) in optB88-vdW and 0.16 (18%) in RPBE. On average rev-vdW-DF2 put the 7 from the gas 0.56 eV (77%) too low, the 5 splittings on the surface 0.29 eV (31%) too low and the 3 recombinations 0.28 eV (22%) too high. In rev-vdW-DF2, 29 differences between them of over 0.2 eV (0.87 on average) were 58% off, and 86% had the right sign. So rev-vdW-DF2 missed our pass mark (0.2 eV and 25%, with differences under 50% off and 85% right in sign). RPBE met it. Trends between faces are barely tested. No measured case had a halogen, a precursor or a large ligand, or was on Mo or a silicide.", "That check is of clean faces. Among spectators only two values were checked, water's binding among O on Ru and CO's barrier to burning among O on Rh (with 0.44 of a layer, against the measured 0.5), and the mean absolute error was 0.18 eV (20% of the mean size) in rev-vdW-DF2, 0.33 (37%) in r²SCAN+rVV10, 0.18 (21%) in optB88-vdW and 0.27 (30%) in RPBE. These are too few for a pass.", "A lower arrangement may exist. A fragment that is no step's reactant has seldom had such a start.", "Of 161 random states and tops on covered faces, a search twice as long from another seed found one lower by over 0.1 eV for 29 (18%), by 1.12 eV at most, and only a higher one for 25. It found one for 1 of the 2 that had none.", "In 14 random cases with no spin in the narrower cells, VASP's r²SCAN+rVV10 gave the saddles' heights over their two ends within 0.008 eV of this program's on average (1.0% of their mean size), and 0.04 eV at worst."], "outcome": "The top is a saddle that was converged on DFT's forces, with a negative curvature along its mode. DFT relaxations from its two sides gave the structures before and after it. Those could stop at 0.05 eV/Å, so either may be a shelf and no true minimum.", "top_above_the_reactants_eV": {"covered": {"r²SCAN+rVV10": 1.5, "optB88-vdW": 1.65, "RPBE": 2.67}, "clean": {"rev-vdW-DF2": 0.5, "r²SCAN+rVV10": 0.59, "optB88-vdW": 0.55, "RPBE": 0.67}}, "top_above_the_free_molecule_eV": {"covered": {"optB88-vdW": 1.24, "RPBE": 2.85, "signs": "agree"}, "clean": {"rev-vdW-DF2": 0.1, "r²SCAN+rVV10": 0.18, "optB88-vdW": 0.05, "RPBE": 0.9}}, "rise_of_the_top_from_the_clean_face_eV": {"r²SCAN+rVV10": 0.99, "optB88-vdW": 1.19, "RPBE": 1.95, "signs": "agree"}, "rates": {"about": "By transition-state theory, at kT/h over the highest in free energy of the top and the two sides, with no tunnelling, diffusion or count of equivalent paths. Where two fragments meet, a constant is per site, and is to be multiplied by both coverages. The adsorbate's atoms vibrate harmonically on a rigid slab, with imaginary modes and those under 50 cm⁻¹ raised to that, which understates the entropy of what is loosely bound. They leave out the layer's own vibrations and the entropy of its arrangements. The products apart have no energy here, so no rise to them is counted.", "°C": [200, 300, 400], "forward": {"rev-vdW-DF2_zero_point_change_to_the_top_eV": -0.07, "rev-vdW-DF2_prefactor_over_the_top_at_300_°C_per_s": "6.3e+11", "log10_rate_constant_per_s": {"rev-vdW-DF2": [-4.2, -1.4, 0.6], "r²SCAN+rVV10": [-3.5, -0.8, 1.1], "optB88-vdW": [-5.1, -2.1, 0.0], "RPBE": [-15.9, -11.1, -7.6], "range": [12.4, 10.3, 8.7], "range_without_RPBE": [1.6, 1.3, 1.1]}}, "from_the_gas": {"about": "Of an ideal gas that is trapped at every collision, and then either leaves or takes this step, on 15 sites a nm². It assumes a free way to where the path begins, which may be a ready hole in the layer, so the real chance may be orders of magnitude lower.", "collisions_per_site_and_s_at_10_Pa": [6900.0, 6300.0, 5800.0], "log10_chance_per_collision_if_the_way_in_is_free": {"rev-vdW-DF2": [-17.6, -15.2, -13.4], "r²SCAN+rVV10": [-16.5, -14.2, -12.6], "optB88-vdW": [-17.2, -14.8, -13.1], "RPBE": [-34.4, -29.0, -25.2], "range": [17.9, 14.8, 12.6], "range_without_RPBE": [1.1, 1.0, 0.8]}}}, "in_rev-vdW-DF2": {"apart": {"SiHCl3*": "it lies clear of the slab", "H*": "H to 1 Mo"}, "along_the_path": {"before": {"eV_against_the_top_on_the_structures_mesh": -1.33, "parting_Si2–H3_Å": 1.48, "bonded": "it lies clear of the slab"}, "top": {"eV_against_the_top_on_the_structures_mesh": 0.0, "parting_Si2–H3_Å": 1.88, "bonded": "Si to 1 Si; H to 1 Si"}, "after": {"eV_against_the_top_on_the_structures_mesh": -1.21, "parting_Si2–H3_Å": 3.27, "bonded": "Si to 1 Si; H to 1 Mo and 1 Si"}}, "at_the_top": {"bonds_to_the_slab_Å": {"Si2–Si(s)": [2.69]}, "own_bonds_Å": {"Cl1–Si2": 2.04, "Si2–H3": 1.88, "Si2–Cl4": 2.04, "Si2–Cl5": 2.05}, "bader_charge_e": -0.36, "bader_charges_e": {"Cl1": -0.7, "Si2": 2.35, "H3": -0.61, "Cl4": -0.71, "Cl5": -0.7}, "work_function_eV": {"the_layer_alone": 5.46, "with_it": 5.14}, "wavenumbers_cm-1": "198i 39 57 65 90 96 143 177 194 327 506 554 573 617 1713", "to_the_nearest_spectators_Å": ["Si2–Br(l) 3.16", "H3–Br(l) 3.25", "Cl4–Br(l) 3.39"], "structure_Å": "Cl1 0.00 0.00 2.87; Si2 -1.97 -0.54 2.93; H3 -3.57 -0.55 1.94; Cl4 -2.21 -2.47 3.55; Cl5 -2.88 0.68 4.30; Si(s) -3.07 -0.10 0.52; Br(l) -2.19 1.99 1.06; Br(l) -6.08 -2.59 2.25; Br(l) -1.67 -4.87 1.21"}}, "notes": ["The two faces' tops are bound in unlike ways, so their difference includes a change of path.", "In RPBE the reactant lies above the free molecule at this structure, so barriers and rates from that state mean little there."], "notes_on_the_results": {"doubts": ["SiHCl3*, with the layer, moves an atom of the slab by about 1.47 Å, so it doesn't simply lie on the face as that was cut.", "H*, with the layer, moves an atom of the slab by about 0.88 Å, so it doesn't simply lie on the face as that was cut.", "The top, with the layer, moves an atom of the slab by about 1.23 Å, so it doesn't simply lie on the face as that was cut."]}, "run_times": ["a search for a fragment's layers with the learned potential PET-MAD (102 atoms): 2,178 s on 16 vCPUs (AMD EPYC).", "anneals by molecular dynamics, and relaxations with a learned potential, and not DFT (92 atoms): 84 s on one shared H100.", "relaxations with a learned potential, and not DFT (92 atoms): 2 s on one shared H100.", "rev-vdW-DF2 relaxation of a slab in our DFT code, 5 runs (92 atoms): 58 to 86 s each on 16 vCPUs (AMD EPYC).", "rev-vdW-DF2 single point on a slab in our DFT code, with a search for lower electronic states, 4 runs (92 to 97 atoms): 41 to 943 s each on 16 vCPUs (AMD EPYC, Intel Xeon).", "a search for a fragment's poses with the learned potential PET-MAD (89 atoms): 430 s on 16 vCPUs (AMD EPYC).", "a search for a step's saddles with the learned potential PET-MAD, 2 runs (89 to 97 atoms): 1,143 to 2,080 s each on 16 vCPUs (AMD EPYC).", "a search for a fragment's poses among spectators with the learned potential PET-MAD (97 atoms): 748 s on 16 vCPUs (Intel Xeon).", "rev-vdW-DF2 search for a saddle and its ends in our DFT code, with the learned potential PET-MAD choosing the steps (97 atoms): 915 s on 16 vCPUs (AMD EPYC).", "r²SCAN+rVV10 single point on a slab in our DFT code, with a search for lower electronic states, 2 runs (92 to 97 atoms): 106 to 133 s each on 16 vCPUs (AMD EPYC).", "optB88-vdW single point on a slab in our DFT code, with a search for lower electronic states, 2 runs (92 to 97 atoms): 49 to 71 s each on 16 vCPUs (AMD EPYC).", "RPBE single point on a slab in our DFT code, with a search for lower electronic states, 2 runs (92 to 97 atoms): 30 to 52 s each on 16 vCPUs (AMD EPYC, Intel Xeon).", "rev-vdW-DF2 force constants of an adsorbate by finite differences in our DFT code (97 atoms): 1,475 s on 16 vCPUs (Intel Xeon)."]}